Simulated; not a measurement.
{"formula": "Rh2IrGe4", "space_group": "C2/m", "property": "plasma frequency and Fermi velocity", "method": {"name": "r²SCAN", "program": "The DFT code and BoltzTraP2 26.3.1", "known_error": "In our tests on 28 metals, its plasma frequencies missed the measured ones by 13% in the median and were mostly too high, most of all in the magnets Fe and FeSn, at 1.7 and 2.6 times the measured."}, "notes": ["BoltzTraP2 interpolated the bands from 481 irreducible k-points. The sums over the Fermi surface are at 300 K, without spin–orbit coupling. The plasma frequency is Drude's, unscreened. All electrons are taken to have one mean free path λ, which isn't calculated. Correlations that make electrons heavier are left out."], "values": {"plasma_frequency_eV": 3.86, "rms_fermi_velocity_1e5_m_per_s": 5.37, "resistivity_times_mean_free_path_1e-16_ohm_m2": 18.6, "lowest_plasma_frequency_eV": 2.63, "highest_plasma_frequency_eV": 5.39, "resistivity_times_mean_free_path_along_best_axis_1e-16_ohm_m2": 10.5, "resistivity_times_mean_free_path_along_worst_axis_1e-16_ohm_m2": 35.9}, "structure": {"cell": {"a": 12.322, "b": 3.447, "c": 6.276, "beta": 114.56}, "sites": [["Rh", "4i", 0.2551, 0, 0.3066], ["Ir", "2a", 0, 0, 0], ["Ge", "4i", 0.1573, 0, 0.8517], ["Ge", "4i", 0.4012, 0, 0.6997]], "relaxed_in": "r²SCAN", "starting_structure": "a calculated one from the Alexandria database"}, "ground_state": {"method": "r²SCAN", "program": "dft", "energy_above_hull_meV_per_atom": 53, "magnetic_order": "none"}, "notes_on_the_results": {"notes": ["The plasma frequency is 5.39 eV along b, 2.97 at 3° from [10−1] and 2.63 at 24° from the normal to the ab plane, with a root mean square of 3.86. On their own k-mesh, these sums have 0.34 states per eV and atom at the Fermi level.", "The resistivity times λ is 10.5 × 10⁻¹⁶ Ω m² along b, 26.3 at 10° from [10−1] and 35.9 at 29° from [101], with a harmonic mean of 18.6."]}, "run_times": {"this_property": ["r²SCAN single point with band energies, 3 runs (7 atoms, 384 k-points): from 10 s (bands at 176 k-points) to 17 s (bands at 481 k-points) on 16 vCPUs, summing to 43 s.", "BoltzTraP2, band interpolation and Boltzmann transport, 2 runs (7 atoms, 4 bands): 5 s (481 irreducible k-points) and 6 s (176 irreducible k-points) on 4 vCPUs (AMD EPYC).", "Together these used 12 vCPU-minutes."]}}